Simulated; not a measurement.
{"formula": "LiBeN", "space_group": "P2_1/c", "property": "orbital make-up of the electronic states", "method": {"name": "r²SCAN, with Löwdin's projections of the states", "program": "our DFT code", "known_error": "In our tests on 61 crystals, our DFT code and VASP agreed within 0.05 eV on a centre and 1 point on a share nine times in ten, but another choice of orbitals often changes a share by 10 to 60% of itself, and typically moves a centre by 0.1 eV, or by 0.3 for an early metal's d and 0.7 for a metal's p."}, "notes": ["Our DFT code projects the states on free atoms' orbitals, made orthogonal by Löwdin's method, and our own script averages over energy, so counts and shares are approximate.", "A shell's centre is the mean energy of the middle 80% of its filled states, over all its element's atoms, and its marks are the means around their 10% and 90% points. Its count includes its share of the bonds, so a formally empty shell has one too.", "What a shell has below the lowest energy that is counted, as in the 2s bands of N, O and F, is left out, so its count can be short.", "Energies are from the valence-band top, and states are counted down to −12 eV. A shell may have gaps between its marks, so its centre is a mean and needn't be a level. Weight in a distant band can pull a mark far out, and the centre too.", "The shares of the highest filled and the lowest empty state are means over any states that are degenerate with them. Those within 0.3 eV can differ, since a flatter band nearby can outweigh that state.", "The remaining notes are on the crystal's structure and ground state.", "The gap in r²SCAN is typically 20 to 30% too narrow, by our tests."], "caution": "Some of these results are doubtful; see the notes after them.", "values": {"filled_shells": {"N 2p": {"electrons_per_atom": 4.5, "centre_eV": -2.13, "lower_mark_eV": -4.5, "upper_mark_eV": -0.4}}, "shares_within_0.3_eV_of_the_valence_band_top_percent": {"N 2p": 92, "the rest": 8}, "shares_within_0.3_eV_of_the_conduction_band_bottom_percent": {"N 2p": 12, "the rest": 88}, "shares_of_the_highest_filled_state_percent": {"N 2p": 92, "the rest": 8}, "shares_of_the_lowest_empty_state_percent": {"N 2p": 11, "the rest": 89}}, "structure": {"cell": {"a": 4.518, "b": 4.722, "c": 5.777, "beta": 125.09}, "sites": [["Li", "4e", 0.1763, 0.042, 0.4119], ["Be", "4e", 0.4189, 0.6073, 0.6071], ["N", "4e", 0.3482, 0.6958, 0.3001]], "relaxed_in": "r²SCAN", "starting_structure": "a measured one from the Crystallography Open Database"}, "ground_state": {"method": "r²SCAN", "program": "our DFT code", "energy_above_hull_meV_per_atom": 0, "magnetic_order": "none"}, "notes_on_the_results": {"notes": ["The rest of the states lies in shells that aren't named, such as most elements' outer s, or in no orbital, as between the atoms. At the conduction-band bottom it is so large that the named shells are a poor description. Most metals' empty p shells aren't projected on, so their neighbours' counts and shares take in part of that weight.", "The remaining notes are on the crystal's structure and ground state.", "Only estimates put some other structures of this formula higher, so one may still be lower. They rest partly on a stored DFT result in our DFT code's r²SCAN+rVV10, shifted by a fit to the scale of our DFT code's r²SCAN, and partly on structures that a learned potential relaxed, and DFT didn't."]}, "run_times": {"this_property": ["Our DFT code, r²SCAN single point with density of states (12 atoms, 6×6×6 k-mesh, 1,872-point k-mesh for the density of states): 10 s on 16 vCPUs (AMD EPYC)."]}}